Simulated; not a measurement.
{"material": "amorphous As₄₂Te₅₈", "nominal_atomic_percent": {"As": 42.0, "Te": 58.0}, "how_its_cells_were_made": "A learned potential (a NEP) cooled 6 melts of about 100 atoms (starting temperature 1200 K) at 0.7 K/ps, under 0.3 GPa, and another, PET-MAD, annealed them. VASP, in r²SCAN+rVV10 without spin, then relaxed each glass's atoms and volume at 0 K. The melts were cooled under a load, which was chosen to bring six trial glasses near their measured densities. So fast a quench leaves more disorder than a real glass has, and the composition may really crystallise or unmix.", "cell": "Number 6 of 6. One cell's values scatter about the glass's.", "atoms_in_the_cell": {"As": 42, "Te": 58}, "structure": {"method": "A learned potential's quench, last relaxed in r²SCAN+rVV10 by our DFT code.", "cubic_cell_side_angstrom": 14.863, "positions_angstrom": {"As": [[10.18, 6.76, 10.15], [9.29, 7.53, 5.12], [12.65, 4.62, 4.92], [7.01, 6.21, 12.01], [3.2, 8.23, 5.25], [0.33, 9.8, 1.96], [9.83, 14.12, 7.63], [12.42, 12.53, 10.46], [0.35, 1.84, 4.92], [4.04, 11.85, 1.58], [0.36, 14.02, 10.43], [6.16, 6.06, 14.37], [8.09, 12.38, 8.12], [1.72, 5.11, 5.34], [12.88, 12.7, 12.9], [6.4, 5.28, 3.37], [0.9, 0.63, 7.09], [0.93, 2.6, 8.58], [5.55, 13.04, 10.89], [2.63, 2.86, 4.9], [8.0, 0.9, 8.09], [2.95, 2.04, 7.24], [2.4, 12.23, 3.44], [0.05, 11.98, 0.77], [0.02, 14.17, 12.85], [6.33, 14.02, 7.59], [8.04, 12.95, 10.53], [12.17, 8.91, 12.39], [0.75, 13.72, 2.34], [12.49, 7.7, 10.27], [12.78, 1.51, 10.6], [12.41, 8.92, 7.44], [11.91, 2.17, 2.26], [9.23, 7.47, 1.4], [13.49, 1.34, 12.99], [14.61, 3.87, 6.15], [11.0, 14.6, 10.72], [7.73, 8.17, 3.31], [8.19, 0.59, 10.56], [4.09, 8.63, 13.04], [4.91, 14.16, 1.4], [6.76, 13.68, 14.64]], "Te": [[5.07, 5.35, 5.59], [11.11, 3.53, 11.02], [11.22, 3.66, 14.02], [2.38, 11.98, 14.37], [10.23, 3.35, 8.18], [1.12, 9.82, 5.34], [3.77, 2.94, 0.49], [9.18, 10.09, 4.39], [12.61, 9.8, 2.93], [0.78, 2.95, 12.79], [11.61, 2.21, 4.88], [6.5, 3.18, 6.82], [14.41, 10.05, 8.82], [9.54, 14.03, 5.04], [1.24, 5.8, 2.83], [5.61, 11.73, 13.18], [4.71, 10.89, 7.66], [0.24, 8.31, 14.67], [6.89, 4.34, 9.34], [7.77, 12.17, 1.74], [9.39, 7.13, 12.66], [10.84, 14.41, 13.35], [14.0, 12.35, 7.15], [7.94, 1.57, 1.05], [4.38, 3.92, 10.4], [2.21, 1.07, 10.39], [3.61, 6.13, 13.74], [5.69, 2.67, 2.45], [8.42, 2.74, 13.52], [8.53, 4.19, 4.41], [9.09, 8.86, 8.93], [9.63, 4.78, 1.89], [1.43, 7.29, 10.74], [7.56, 7.43, 7.11], [5.97, 8.63, 0.06], [11.73, 10.99, 0.5], [4.96, 10.19, 5.04], [2.71, 12.9, 7.48], [13.48, 13.36, 3.9], [5.76, 0.65, 11.73], [6.63, 14.07, 4.99], [11.49, 11.25, 6.62], [11.59, 7.11, 2.43], [5.72, 8.27, 11.03], [2.81, 5.71, 8.94], [10.6, 10.77, 11.35], [11.42, 5.55, 7.09], [3.42, 14.15, 4.89], [11.96, 14.45, 1.84], [1.87, 11.9, 10.3], [13.96, 7.94, 5.44], [14.45, 2.9, 2.0], [3.02, 0.2, 14.68], [14.0, 5.71, 11.16], [9.08, 10.31, 0.18], [3.46, 7.51, 2.72], [14.63, 9.91, 12.45], [14.1, 4.58, 14.59]]}}, "density": {"method": "The volume that VASP's r²SCAN+rVV10 gave after the learned potential's quench.", "known_error": "It was about 4% under the measured density in 32 chalcogenide glasses and films.", "g_per_cm3": 5.33}, "thermal_conductivity": {"method": "Calculated by the harmonic theory of Allen and Feldman, in r²SCAN+rVV10 without spin, by our plane-wave PAW DFT code. That relaxed the cell's atoms again at its volume, to 0.003 eV/Å, and found its force constants by perturbation theory, at 300 eV and Γ. They were interpolated to 4×4×4 wavevectors, with the long-ranged forces of the Born charges. A mode's diffusivity sums its couplings to the others by the heat flux, and we gave that sum's delta function a Gaussian's standard deviation of 0.3 meV, which is four spacings of the lower half of the modes. The modes have Bose–Einstein statistics, and the structure is frozen at every temperature. Anharmonicity, the long free paths of sound waves, any electrons' heat and a film's interfaces are left out.", "known_error": "It usually reads low, and it failed its check on changes. For about 35 chalcogenide glasses and films at room temperature, it gave a median of about 0.75 of the measured value, and 0.6 to 1.15 for eight in ten. Most bulk selenides read about 0.7, as did Ge₂Sb₂Te₅, the best-measured film, while one laboratory's films and two Te-rich glasses mostly read high. It followed the changes among bulk Ge–Ga–Se glasses, but among like tellurides it did worse than assuming none. Other temperatures are unchecked, and many such glasses soften or crystallise below 600 K.", "at_300_k_w_per_m_k": 0.121, "along_x_y_and_z_at_300_k_w_per_m_k": [0.121, 0.118, 0.123], "by_temperature_w_per_m_k": {"100 K": 0.115, "150 K": 0.118, "200 K": 0.12, "250 K": 0.12, "300 K": 0.121, "400 K": 0.121, "500 K": 0.121, "600 K": 0.121}}, "dielectric_response": {"method": "Perturbation theory in r²SCAN+rVV10 by our DFT code, on one shifted k-point, with the ions' part from the harmonic modes at Γ. One soft mode can dominate that part in a cell.", "known_error": "These weren't checked against measurements, and defect levels in a quenched cell's gap can inflate them. In 99 chalcogenide cells the electronic constant was a median 6% above that of a method in VASP, and the static one 9%. In this cell, the program warned that the k-points may be too few for this response.", "electronic_dielectric_constant": 16.0, "static_dielectric_constant": 24.9, "mean_born_charges_e": {"As": 0.5, "Te": -0.36}}, "run_times": ["r²SCAN+rVV10 relaxation, perturbation theory with a field and Allen–Feldman sums in our DFT code (100 atoms): 3,064 s on 16 vCPUs (AMD EPYC)."]}